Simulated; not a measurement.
{"formula": "Ca3NiSi2", "space_group": "Pnma", "property": "relaxed structure and formation energy", "method": {"name": "r²SCAN", "program": "dft", "known_error": "On alloys and other crystals with few anions or none in our tests, it missed measured formation enthalpies by 0.05 eV per atom and volumes by 1.5% on average. Its competing phases and elements may have used any of our builds. Put on one zero, their energies agreed within 0.13 meV per atom in nine of ten, but about one magnetic run in fifty ended in another state."}, "notes": ["A learned potential took the relaxation's first steps, and DFT finished it. No distortion of lower symmetry was looked for, except any that an order of spins or orbitals brings, so the crystal may be unstable against one.", "The hull is built from a list of measured and predicted phases of these elements, in the same method. Most of those were relaxed by a learned potential and then loosely by DFT, which in a few left the potential's cell as it was.", "In our tests the cohesive energies of 22 transition metals missed by 0.4 eV per atom on average, and a compound carries its elements' errors in proportion.", "The states at the Fermi level are averaged over about 0.1 eV.", "A label such as Ca1 counts that element's sites, in the structure's order.", "The formation energy is relative to fcc Ca, ferromagnetic fcc Ni and diamond Si.", "Our list of phases has no other structure of this formula, so none was compared."], "structure": {"cell": {"a": 11.464, "b": 4.167, "c": 11.928}, "sites": [["Ca", "4c", 0.0677, 0.25, 0.1176], ["Ca", "4c", 0.1962, 0.25, 0.7982], ["Ca", "4c", 0.3873, 0.25, 0.0529], ["Ni", "4c", 0.127, 0.25, 0.3581], ["Si", "4c", 0.2881, 0.25, 0.4755], ["Si", "4c", 0.4508, 0.25, 0.8119]], "relaxed_in": "r²SCAN", "before_relaxation": {"source": "a calculated one from the Alexandria database", "space_group": "Pnma", "cell": {"a": 11.564, "b": 4.163, "c": 11.932}, "sites": [["Ca", "4c", 0.066, 0.25, 0.1188], ["Ca", "4c", 0.1978, 0.25, 0.7991], ["Ca", "4c", 0.3872, 0.25, 0.0551], ["Ni", "4c", 0.1284, 0.25, 0.3617], ["Si", "4c", 0.2895, 0.25, 0.4788], ["Si", "4c", 0.4527, 0.25, 0.8126]]}}, "values": {"formation_energy_eV_per_atom": -0.478, "energy_above_hull_meV_per_atom": 92, "cohesive_energy_eV_per_atom": 3.85, "band_gap_eV": 0.0, "states_at_fermi_level_per_eV_per_atom": 0.63, "unenhanced_sommerfeld_coefficient_mJ_per_K2_per_mol_of_atoms": 1.49, "density_g_per_cm3": 2.74, "volume_Å3_per_atom": 23.74, "magnetic_order": "none", "dimensions_of_bonding": 3, "is_polar": false, "nearest_neighbours_Å": {"Ni–Si": 2.32, "Ca–Si": 2.92, "Ca–Ni": 2.95}, "neighbours": {"Ca1": "1 Ni at 2.95 Å, 5 Si (2 at 3.12, 2 at 3.15 and 1 at 3.39 Å) and 5 Ca (1 at 3.74, 2 at 3.81 and 2 at 3.82 Å)", "Ca2": "4 Si (1 at 2.92, 2 at 2.97 and 1 at 3.10 Å), 2 Ni at 2.99 Å and 5 Ca (2 at 3.72, 1 at 3.75 and 2 at 3.81 Å)", "Ca3": "3 Ni (1 at 2.95 and 2 at 3.13 Å), 5 Si (1 at 2.96, 2 at 3.04 and 2 at 3.22 Å) and 6 Ca at 3.55 to 3.75 Å", "Ni": "3 Si (1 at 2.32 and 2 at 2.33 Å) and 6 Ca (2 at 2.95, 2 at 2.99 and 2 at 3.13 Å)", "Si1": "1 Ni at 2.32 Å and 7 Ca at 2.97 to 3.39 Å [1 more Ca at 3.99 Å]", "Si2": "2 Ni at 2.33 Å (127° apart) and 7 Ca at 2.92 to 3.22 Å"}, "shortest_distances_of_other_pairs_Å": {"Si–Si": 3.96}, "lowest_mixture_of_other_formulas": [{"formula": "Ca2Si", "space_group": "Pnma", "share_of_atoms": 0.5, "formation_energy_eV_per_atom": -0.544, "structure_is_from": "the Materials Project"}, {"formula": "CaNiSi", "space_group": "P2_1/c", "share_of_atoms": 0.5, "formation_energy_eV_per_atom": -0.596, "structure_is_by_analogy": true}], "energy_above_that_mixture_meV_per_atom": 92}, "notes_on_the_results": {"notes": ["No lower state came from starting with parallel or opposed spins."]}, "run_times": {"relaxation_and_ground_state": ["The learned potential PET-OMat, first guess at the structure, which DFT may not use (24 atoms): 10 s on 4 vCPUs (AMD EPYC).", "r²SCAN single point (24 atoms, 20 k-points, spin-polarised): 61 s on 4 vCPUs (Intel Xeon).", "r²SCAN single point, 11 runs: from 12 s (24 atoms, 72 k-points, light settings) to 57 s (48 atoms, 36 k-points, spin-polarised, light settings) on 16 vCPUs, summing to 6.2 min.", "r²SCAN relaxation (24 atoms, 84 k-points, 5 steps): 42 s on 16 vCPUs (Intel Xeon).", "r²SCAN single point with band energies (24 atoms, 90 k-points, bands at 94 k-points): 51 s on 16 vCPUs (Intel Xeon).", "Together these used 2.1 vCPU-hours."]}}